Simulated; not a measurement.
{"film": "amorphous In–Ga–Zn oxide (In:Ga:Zn = 2:3:1)", "defect": "an oxygen vacancy", "method": "Plane-wave PAW DFT in VASP 6.6.1, with the potentials In_d, Ga_d_GW, Zn, O and H, at 450 eV, in a periodic amorphous cell of about 72 metal atoms, made self-consistent at the one k-point (¼, ¼, ¼). Each run begins with a rough one in PBEsol, which in a charged cell gives a BRMIX warning, as it starts from neutral atoms. Every run is a single point at a structure that r²SCAN relaxed in our DFT code, in a cell that a learned potential had quenched. A defect's structure is a minimum from a search about one site. It needn't be the lowest there, nor its charge the stable one. The cell has one defect for about 100 O, and a uniform background cancels any charge. Its O are matched to the perfect film's by the least movement, which also names any vacant site, and a distance from the defect is from the nearest of that site and its H. r²SCAN and LAK are meta-GGAs, and HSE06 is a screened hybrid. A quadrupole coupling, as NMR sees it, is C_Q = eQV_zz/h, where V_zz is the largest principal value in size of the electric field gradient at the nucleus, with the atoms at rest and no spin. η is that tensor's asymmetry, from 0 to 1, and near 1 the sign of C_Q means little. Q is 2.85783 for ²H, −25.58 for ¹⁷O, 772 for ¹¹⁵In, 107 for ⁷¹Ga and 122 for ⁶⁷Zn, in mb (Pyykkö, Mol. Phys. 116, 1328, 2018), the last good to 8%. The cores are frozen, so their polarisation is left out. The atoms described are any H, any hydroxyl's O, the nearest metal to any H on metal and, where electrons are trapped, the nearby metal or pair of metals whose spheres gain most s electrons in r²SCAN. Beside an H, those must also match the metals that hold the electrons in our DFT code. If that leaves no O or no metal, the most changed one is added, which is that within 4 Å whose 1s level the defect moves most, up or down. In, Ga and Zn count as bonded to O within 2.65, 2.35 and 2.5 Å, and to H within 2.45, 2.2 and 2.25, and H to O within 1.3.", "film's_making": "The film is modelled by 8 cubic, periodic and stoichiometric cells of 174 atoms, with no surface and no hydrogen of their own. A learned potential cooled each from a melt, at 10 K/ps from 1,900 to 700 K, at no pressure. r²SCAN relaxed the cells to zero pressure, though a cube keeps a shear stress of about 1 GPa, and aged them: it put a vacancy (neutral, and +2) or a proton at each O, or a hydride beside each metal atom, relaxed, undid that and relaxed again, and kept any form that was over 0.04 eV lower with no O–O or metal–metal bond. A wider search can still find lower ones. A sputtered or ALD film isn't made so, and its structure may differ.", "known_errors": "Against PySCF's r²SCAN with all electrons in 11 small molecules, the gradients at In, Ga and Zn were on average 10 to 12% too small with the usual potentials, and 2 to 4% with semicore ones, which free the next s and p shells. With either they were about 4% too small at O, and 3% too large at H. In four cells of amorphous InGaZnO₄, semicore potentials raised In's by 10%, Ga's by 9% and Zn's by 4%. No value here is corrected for that. In five defects' cells with the usual potentials, a cutoff of 600 eV or four k-points moved an element's in r²SCAN by under 1% on average. No larger cell was tried, and no second code has repeated a film.", "lab_check": "Against seven measured couplings of Zn, Ga and O in crystalline oxides and hydroxides, r²SCAN's median miss was 20%, which misses our bar of 15%, LAK's 20% and HSE06's 18%. r²SCAN's were 20 to 26% too small at three Ga, 43% at the one Zn, and up to 17% too large at three O. With semicore potentials, which we tried afterwards, its median miss was 18%. We found none at In or H, or in a film.", "series": "Quadrupole couplings: oxygen vacancies in amorphous In–Ga–Zn oxide (In:Ga:Zn = 2:3:1)", "cell": {"name": "cell 7, site 98", "atoms_with_no_defect": "In24 Ga36 Zn12 O102", "side_Å": 12.98, "film's_density_g/cm³": 5.81}, "charge": "+2", "metals_about_the_vacant_site_in_the_perfect_film": "Ga2Zn", "atoms_within_4_Å_of_the_defect_or_described_below,_by_their_numbers_in_this_cell,_xyz_in_Å": "the vacant site: 0.00 0.00 0.00; Zn 62: -1.84 0.49 1.02; In 22: 0.02 2.02 -1.52; O 104: 1.20 0.46 -2.20; O 77: -1.28 2.34 0.10; Ga 50: 2.04 -0.72 1.65; O 110: -1.53 0.59 -2.27; O 154: -1.75 -1.36 1.80; O 87: 1.74 1.06 2.00; Ga 28: -1.56 -1.27 -2.25; O 90: 0.88 -2.06 2.10; O 113: 2.98 -1.14 0.16; Zn 64: 2.80 -0.45 -1.57; O 103: -0.10 -2.42 -2.26; O 108: -2.70 -1.75 -0.90; O 111: -1.56 1.43 2.72; O 157: 1.70 3.06 -0.51; Ga 48: 2.55 2.42 0.99; O 96: -3.64 0.79 0.27; In 2: -0.88 -3.23 1.91", "about_this_form": ["The perfect film here is a lower form of the cell, to which the search for this defect led."], "nuclei": [{"nucleus": "¹⁷O of atom 87", "is": "the most changed O within 4 Å", "neighbours_(and_how_many_O_each_metal_has)": "Ga at 1.84 Å (4 O), Ga at 1.87 Å (4 O), In at 2.17 Å (5 O)", "from_the_defect_Å": 2.86, "in_the_perfect_film": "Ga at 1.86 Å (4 O), Ga at 1.91 Å (4 O), In at 2.13 Å (5 O)", "moved_from_there_Å": 0.07, "in_the_perfect_film_in_r²SCAN": {"C_Q_MHz": 5.97, "η": 0.27}, "C_Q_MHz": {"r²SCAN": 5.27, "LAK": 4.89, "HSE06": 5.52}, "η": {"r²SCAN": 0.41, "LAK": 0.42, "HSE06": 0.39}}, {"nucleus": "⁷¹Ga of atom 50", "is": "the most changed metal within 4 Å", "neighbours": "O at 1.81, 1.84, 1.84 and 1.94 Å; nearest metal Ga at 2.71 Å", "from_the_defect_Å": 2.72, "in_the_perfect_film": "O at 1.82, 1.83, 1.87 and 1.91 Å; nearest metal Zn at 3.16 Å", "moved_from_there_Å": 0.87, "in_the_perfect_film_in_r²SCAN": {"C_Q_MHz": 14.0, "η": 0.03}, "C_Q_MHz": {"r²SCAN": 21.2, "LAK": 21.4, "HSE06": 22.0}, "η": {"r²SCAN": 0.03, "LAK": 0.04, "HSE06": 0.04}}], "other_atoms_within_4_Å": {"columns": "the atom (and its neighbours), its distance from the defect in Å, C_Q in MHz in the perfect film in r²SCAN, the same here in r²SCAN, LAK and HSE06, and η here in r²SCAN", "rows": ["Zn 62 (4 O) 2.16 20.7 25.7 26.3 25.9 0.26", "In 22 (5 O) 2.53 211 -259 -256 -276 0.91", "O 104 (In2Zn, was InGa2Zn) 2.55 1.69 4.87 4.64 5.06 0.63", "O 77 (In2Zn2) 2.67 3.84 3.91 3.73 4.05 0.39", "O 110 (In2Ga) 2.80 6.66 6.20 5.79 6.45 0.71", "O 154 (InGaZn) 2.85 2.00 6.16 5.84 6.35 0.65", "Ga 28 (4 O, was 5 O) 3.02 -18.8 17.7 17.8 18.5 0.57", "O 90 (InGa2) 3.07 6.08 5.97 5.65 6.17 0.69", "O 113 (InGaZn) 3.20 5.72 6.06 5.64 6.27 0.12", "Zn 64 (4 O) 3.24 -24.9 -25.0 -25.3 -26.1 0.83", "O 103 (Ga2Zn) 3.31 5.04 5.72 5.36 5.89 0.30", "O 108 (InGa2) 3.34 4.84 4.80 4.49 4.97 0.52", "O 111 (InGaZn) 3.45 -3.23 -2.38 -2.32 -2.48 0.78", "O 157 (In3Ga) 3.54 4.36 2.94 -2.80 3.05 0.98", "Ga 48 (4 O) 3.65 7.9 5.4 5.4 5.7 0.77", "O 96 (Ga2Zn) 3.74 5.93 5.57 5.31 5.70 0.79", "In 2 (5 O) 3.86 -380 354 350 372 0.80"]}, "run_times": ["r²SCAN ground state, with core levels and field gradients, in VASP, 2 runs (173 to 174 atoms): 788 to 800 s each on 16 vCPUs (AMD EPYC, Intel Xeon).", "LAK ground state, with core levels and field gradients, in VASP (173 atoms): 1,019 s on 16 vCPUs (AMD EPYC).", "HSE06 ground state, with core levels and field gradients, in VASP (173 atoms): 3,673 s on 16 vCPUs (Intel Xeon)."]}